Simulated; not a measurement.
{"material": "amorphous Sn₅₆In₄₄ oxide", "nominal_atomic_percent": {"In": 15.83, "O": 64.03, "Sn": 20.14}, "how_its_cells_were_made": "The learned potential PET-MAD-S 1.6 cooled 6 melts of about 101 atoms (starting temperature 3400 to 4300 K) at 75 to 280 K/ps, with its pressure corrected to DFT's, to 45% of their starting temperature, and then to 300 K in a few ps. VASP, in r²SCAN+rVV10 without spin, then relaxed each glass's atoms and volume at 0 K. Springs kept the hot anions from pairing. So fast a quench leaves more disorder than a real glass has, and the composition may really crystallise or unmix.", "cell": "Number 1 of 6. One cell's values scatter about the glass's.", "atoms_in_the_cell": {"In": 16, "O": 64, "Sn": 20}, "structure": {"method": "A learned potential's quench, last relaxed in r²SCAN+rVV10 by our DFT code.", "cubic_cell_side_angstrom": 10.9, "positions_angstrom": {"In": [[10.55, 1.05, 9.68], [3.24, 4.7, 2.36], [7.17, 0.94, 8.18], [7.3, 9.18, 2.5], [5.27, 8.96, 8.41], [8.99, 6.09, 0.93], [5.58, 7.4, 0.34], [6.43, 8.68, 5.61], [2.48, 1.32, 1.2], [3.17, 1.5, 8.29], [4.81, 3.58, 10.08], [10.01, 1.15, 1.99], [2.59, 6.71, 10.65], [9.97, 3.31, 7.15], [7.84, 0.9, 4.82], [4.53, 0.45, 3.83]], "O": [[7.37, 4.73, 5.0], [0.31, 8.89, 3.36], [10.62, 3.11, 2.85], [0.85, 2.19, 0.38], [1.7, 8.34, 8.07], [5.59, 0.92, 1.92], [6.77, 7.83, 9.44], [9.09, 8.0, 0.18], [3.2, 10.79, 5.32], [6.72, 9.9, 7.32], [7.1, 7.15, 1.8], [5.25, 1.49, 9.38], [4.98, 5.73, 9.97], [5.32, 7.54, 3.96], [8.63, 9.98, 5.34], [1.59, 5.94, 6.33], [0.93, 10.16, 6.12], [3.89, 8.27, 9.89], [8.02, 4.82, 2.38], [2.06, 4.97, 0.7], [5.36, 2.4, 4.16], [3.63, 10.3, 8.12], [4.55, 8.22, 6.61], [3.48, 0.0, 10.87], [6.6, 3.15, 0.33], [1.48, 0.39, 8.97], [6.36, 10.26, 4.12], [4.52, 5.03, 5.59], [3.3, 9.76, 2.81], [9.73, 8.2, 8.12], [9.26, 10.86, 8.12], [9.04, 10.12, 2.1], [10.88, 0.76, 4.12], [7.86, 5.33, 10.04], [0.84, 10.77, 1.72], [7.84, 7.44, 4.41], [9.7, 5.41, 7.39], [1.15, 5.81, 9.3], [2.87, 3.27, 9.4], [1.01, 3.07, 6.15], [9.04, 1.64, 0.2], [10.3, 10.04, 10.43], [0.13, 2.9, 8.81], [2.26, 8.26, 4.84], [10.46, 6.97, 2.11], [1.44, 8.42, 0.2], [2.14, 6.34, 3.23], [3.93, 6.87, 1.51], [7.15, 10.56, 9.91], [2.39, 3.89, 4.08], [7.14, 6.84, 6.94], [5.96, 4.11, 7.98], [8.37, 2.66, 8.53], [10.4, 7.6, 5.82], [10.05, 4.42, 0.14], [6.64, 1.74, 6.34], [10.03, 5.39, 4.52], [5.35, 4.75, 2.67], [5.8, 9.35, 1.05], [4.02, 2.97, 1.25], [7.92, 2.13, 3.04], [2.49, 1.34, 3.3], [9.2, 2.58, 5.4], [3.76, 2.71, 6.69]], "Sn": [[2.78, 9.22, 6.52], [2.29, 9.62, 9.72], [0.42, 6.98, 4.0], [3.5, 7.84, 3.25], [10.64, 8.98, 1.31], [6.0, 2.86, 2.26], [8.72, 6.29, 5.85], [8.66, 9.2, 9.56], [0.4, 6.76, 7.72], [8.43, 3.4, 10.38], [8.97, 3.78, 3.79], [6.63, 6.05, 3.44], [1.01, 2.46, 4.25], [5.63, 3.43, 6.03], [1.03, 3.93, 10.26], [10.03, 9.64, 6.64], [5.49, 0.17, 0.09], [1.55, 10.35, 3.9], [2.69, 4.35, 6.03], [6.59, 5.89, 8.63]]}}, "density": {"method": "The volume that VASP's r²SCAN+rVV10 gave after the learned potential's quench.", "known_error": "It was 4% from the measured density (root mean square) in 45 oxide glasses and dense films.", "g_per_cm3": 6.71}, "thermal_conductivity": {"method": "Calculated by the harmonic theory of Allen and Feldman, in r²SCAN+rVV10 without spin, by our plane-wave PAW DFT code. That relaxed the cell's atoms again at its volume, to 0.003 eV/Å, and found its force constants by perturbation theory, at 500 eV and Γ. They were interpolated to 4×4×4 wavevectors, with the long-ranged forces of the Born charges. A mode's diffusivity sums its couplings to the others by the heat flux, and we gave that sum's delta function a Gaussian's standard deviation of 1 meV, which is four spacings of the lower half of the modes. The modes have Bose–Einstein statistics, and the structure is frozen at every temperature. Anharmonicity, the long free paths of sound waves, any electrons' heat and a film's interfaces are left out.", "known_error": "It usually reads low, and it failed its check on films. For about 55 bulk oxide glasses at room temperature, it gave a median 0.8 of the measured value, and 0.65 to 1.1 for eight in ten. About a quarter of those were measured as diffusivities, which we multiplied by our own heat capacities. For 19 oxide and nitride films the median was 0.8 too, but that range was 0.5 to 1.6, and it predicted the changes between one laboratory's films no better than assuming none. In–Zn and In–Ga–Zn oxides read 0.45 to 0.75, and no oxide of Hf or Zr could be checked. Other temperatures are nearly unchecked, and the cold values can be much lower still, as Si₃N₄'s was at 100 K.", "at_300_k_w_per_m_k": 0.805, "along_x_y_and_z_at_300_k_w_per_m_k": [0.758, 0.856, 0.801], "by_temperature_w_per_m_k": {"100 K": 0.446, "150 K": 0.589, "200 K": 0.689, "250 K": 0.757, "300 K": 0.805, "400 K": 0.864, "500 K": 0.895, "600 K": 0.914}}, "dielectric_response": {"method": "Perturbation theory in r²SCAN+rVV10 by our DFT code, on a shifted 2×2×2 mesh, with the ions' part from the harmonic modes at Γ. One soft mode can dominate that part in a cell.", "known_error": "These weren't themselves checked against measurements. In 356 oxide cells both constants were a median 2% above those of a method in VASP, whose static constant erred by about 25% against measured oxides. That one was 1.6 to 1.8 times too high for five of nine films with much La or Zr, and only 0.4 to 0.6 of the four highest measured constants, those of Nb₂O₅, SrTa₂O₆, LaLuO₃ and a bismuth borate.", "electronic_dielectric_constant": 4.4, "static_dielectric_constant": 15.2, "mean_born_charges_e": {"In": 3.36, "O": -2.11, "Sn": 4.05}}, "notes_on_the_results": {"remarks": ["3 of the 6 melts showed Bragg peaks at first, and ended amorphous only when cooled again, faster."]}, "run_times": ["r²SCAN+rVV10 relaxation, perturbation theory with a field and Allen–Feldman sums in our DFT code (100 atoms): 676 s on 16 vCPUs (AMD EPYC)."]}